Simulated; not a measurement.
{"formula": "LaAgSn2Te4", "space_group": "P2/m", "property": "Mössbauer parameters", "of": {"nucleus": "119Sn"}, "method": {"name": "r²SCAN+rVV10", "program": "dft", "known_error": "In our tests its isomer shifts missed 27 measured ones by 0.12 mm/s on average, and its splittings were typically a quarter off, and too large for tin(II)."}, "notes": ["The parameters are for atoms at rest. Velocities are for the γ ray of 23.87 keV. The splitting has the sign of eQVzz, for the excited level's tabulated quadrupole moment Q of −132 mb (Stone, IAEA, INDC(NDS)-0833, 2021). A site's number counts its element's sites in the structure's order.", "The isomer shift is against CaSnO₃ or SnO₂, from the density at the nucleus by a straight line that is fitted to the measured shifts of 27 sites. How well it ranks similar crystals hasn't been tested.", "Spin–orbit coupling is left out, which can move the gradients at and beside Sn and Te. In our tests it moved some heavy elements' by next to nothing, and Bi's in Bi₂Se₃ by over half.", "The remaining notes are on the crystal's structure and ground state.", "r²SCAN+rVV10 puts Cu's and Ag's filled d levels too high, so such a compound's gap is typically 0.6 to 1.1 eV too narrow, and can close."], "values": {"sites": {"Sn1": {"isomer_shift_mm_per_s": 3.76, "quadrupole_splitting_mm_per_s": 0.33, "Vzz_1e21_V_per_m2": -3.77, "asymmetry": 0.62, "Vzz_axis": "towards a neighbouring Te"}, "Sn2": {"isomer_shift_mm_per_s": 3.65, "quadrupole_splitting_mm_per_s": -0.19, "Vzz_1e21_V_per_m2": 2.26, "asymmetry": 0.29, "Vzz_axis": "at 30° to its shortest bond (to Te)"}}, "mean_isomer_shift_mm_per_s": 3.71}, "structure": {"cell": {"a": 7.585, "b": 4.486, "c": 7.942, "beta": 109.63}, "sites": [["Ag", "1a", 0, 0, 0], ["La", "1e", 0.5, 0.5, 0], ["Sn", "1f", 0, 0.5, 0.5], ["Sn", "1g", 0.5, 0, 0.5], ["Te", "2m", 0.2445, 0, 0.7476], ["Te", "2n", 0.2389, 0.5, 0.2421]], "relaxed_in": "r²SCAN+rVV10", "starting_structure": "a calculated one from the Alexandria database"}, "ground_state": {"method": "r²SCAN+rVV10", "program": "dft", "energy_above_hull_meV_per_atom": 103, "magnetic_order": "none"}, "notes_on_the_results": {"notes": ["By Löwdin's projections, Sn1's valence shell holds 1.91 s and 1.84 p electrons, of which the p orbital along the axis of Vzz holds 0.64 electrons, and the two across it 0.60 each on average; Sn2's valence shell holds 1.93 s and 1.89 p electrons, of which the p orbital along the axis of Vzz holds 0.62 electrons, and the two across it 0.64 each on average. These counts move charge from anions to cations, so they compare only between sites with like neighbours, and to about 0.03 electron. In our tests an imbalance of under 0.2 electron followed the gradient poorly. In a few test crystals an s electron was worth about +3.6 mm/s of shift, and a p electron −0.4."]}, "run_times": {"this_property": ["r²SCAN+rVV10 single point with electric field gradients (8 atoms, 144 k-points): 26 s on 4 vCPUs (AMD EPYC).", "r²SCAN+rVV10 single point (8 atoms, 144 k-points): 32 s on 4 vCPUs (AMD EPYC).", "Together these used 3.9 vCPU-minutes."]}}